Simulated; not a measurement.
{"formula": "MgZnSe2", "space_group": "P-4m2", "property": "a dopant's or impurity's charge states, levels and formation energy", "of": {"defect": "B on Se's site"}, "series": ["Guests on Se's site in MgZnSe2 (P-4m2)", "B on Se's site in different crystals"], "results": {"r²SCAN+rVV10": {"method": {"name": "r²SCAN+rVV10 supercell at one k-point, searched from several starting structures in PBEsol, corrected for its size, and set against HSE06's band edges, with the energies of the states that are stable or nearly so from a larger supercell of 96 atoms", "program": "VASP 6.6.1 for the supercells and the alignment of the band edges, and our DFT code for the host's permittivities, gap in HSE06 and competing phases, with our own scripts for the search, the relaxations and the size correction", "known_error": "As it's run here, against 16 measured levels of s and p elements on a site (12 in Si or Ge), this method was 0.09 eV off on average, or 7% of the gap (34% at worst), where guessing mid-gap is 31% off. That passed our mark. It gave no value for 2 more. The tests of the method as it's run here weren't blind: the calculation, and our rules for which values count, were refined after results on those cases had been seen, though nothing was fitted to them. Formation energies were checked only for 8 interstitial 3d metals in Si, and were 0.43 eV (16%) from measured ones on average, and mostly too low.", "formation_energies": "They are VASP's, all shifted by under 0.01 eV, which is our DFT code's difference from it on single points at a charge of 0, each with its own elements. That is because VASP's PAW files here are lighter."}, "values": {"host_band_gap_in_HSE06_eV": 2.94, "stable_charges": null, "transition_levels": [{"charges": "+3/+1", "above_valence_band_eV": null, "below_conduction_band_eV": null}, {"charges": "+1/0", "above_valence_band_eV": null, "below_conduction_band_eV": null}, {"charges": "0/-1", "above_valence_band_eV": 1.47, "below_conduction_band_eV": 1.47}, {"charges": "-1/-2", "above_valence_band_eV": 2.77, "below_conduction_band_eV": 0.18}], "formation_energy_with_fermi_level_at_valence_band_top_eV": {"+3": 1.75, "+2": 2.87, "+1": null, "0": 4.58, "-1": 6.05, "-2": 8.82}, "formation_energy_with_fermi_level_in_mid_gap_eV": null, "growth_for_these_energies": {"favours_the_defect": "most", "chemical_potentials_from_elements_at_0_K_eV": {"B": 0.0, "Se": -1.66}, "in_equilibrium_with": ["the phases into which the crystal would decompose, in its place", "elemental Zn", "solid MgB₇ from the Materials Project", "solid ZnSe from the Materials Project", "solid MgSe from the Materials Project"]}, "unpaired_electrons": {"+3": 0, "+1": 0, "0": null, "-1": 2, "-2": 1}, "capture_of_a_carrier": {"charge_before": -1, "captures": "hole", "zero_phonon_line_eV": 1.47, "relaxation_energy_eV": 0.48, "mean_phonon_energy_meV": 34, "huang_rhys_factor": 14.1, "classical_barrier_to_nonradiative_capture_eV": 0.5, "emission_peak_if_radiative_eV": 0.99, "emission_width_at_300_K_eV": 0.4}}, "bader_charges": {"method": "Bader's partition of r²SCAN+rVV10's density in our DFT code, on VASP's structures and spins, in units of e. They are usually much smaller than formal charges.", "by_the_cell's_charge": {"+3": {"guest": -0.2, "atom_that_it_replaces": -1.25, "nearest_neighbours": [{"element": "Mg", "count": 2, "mean_charge": 1.63, "in_the_perfect_crystal": 1.65}, {"element": "Se", "count": 3, "mean_charge": -1.06, "in_the_perfect_crystal": -1.25}]}, "0": {"guest": -0.89, "atom_that_it_replaces": -1.25, "nearest_neighbours": [{"element": "Mg", "count": 2, "mean_charge": 1.62, "in_the_perfect_crystal": 1.65}, {"element": "Zn", "count": 2, "mean_charge": 0.67, "in_the_perfect_crystal": 0.85}]}, "−1": {"guest": -1.25, "atom_that_it_replaces": -1.25, "nearest_neighbours": [{"element": "Mg", "count": 2, "mean_charge": 1.62, "in_the_perfect_crystal": 1.65}, {"element": "Zn", "count": 2, "mean_charge": 0.63, "in_the_perfect_crystal": 0.85}]}, "−2": {"guest": -1.51, "atom_that_it_replaces": -1.25, "nearest_neighbours": [{"element": "Mg", "count": 2, "mean_charge": 1.59, "in_the_perfect_crystal": 1.65}, {"element": "Zn", "count": 2, "mean_charge": 0.54, "in_the_perfect_crystal": 0.85}]}}}, "second_code": {"method": "Our DFT code repeated the stable states in r²SCAN+rVV10 as single points on VASP's structures and spins, with its own PAW files and its own energies of the elements. It then searched each for a lower electronic state, with the spin free and the atoms held. The structures, the band edges, any change in a larger supercell and any hydrogen-like estimate are taken from the first calculation, so those aren't checked.", "levels_above_valence_band": {"(0/−1)": {"VASP_eV": 1.47, "dft_eV": 1.48, "difference_as_percent_of_the_gap": 0.3}, "(−1/−2)": {"VASP_eV": 2.77, "dft_eV": 2.77, "difference_as_percent_of_the_gap": 0.0}}, "search_by_charge": {"+3": "It found no state more than 0.05 eV lower.", "0": "It found no state more than 0.05 eV lower.", "−1": "It found no state more than 0.05 eV lower.", "−2": "It found no state more than 0.05 eV lower."}}}, "HSE06": {"method": {"name": "HSE06 supercell at one k-point, with the atoms relaxed from where r²SCAN+rVV10 left them after a search in PBEsol, and also from where the other hybrid did, and corrected for its size, with r²SCAN+rVV10's changes of energy in a larger supercell of 96 atoms", "program": "Our DFT code, after the semilocal runs in VASP 6.6.1, with our own scripts for the search, the relaxations and the size correction", "known_error": "As it's run here, against 18 measured levels of s and p elements on a site (13 in Si or Ge), this method was 0.08 eV off on average, or 9% of the gap (36% at worst), and mostly too high, where guessing mid-gap is 32% off. That passed our mark. The tests of the method as it's run here weren't blind: the calculation, and our rules for which values count, were refined after results on those cases had been seen, though nothing was fitted to them."}, "values": {"host_band_gap_eV": 2.94, "stable_charges": null, "transition_levels": [{"charges": "+3/0", "above_valence_band_eV": null, "below_conduction_band_eV": null}, {"charges": "0/-1", "above_valence_band_eV": 1.5, "below_conduction_band_eV": 1.44}, {"charges": "-1/-2", "above_valence_band_eV": 2.8, "below_conduction_band_eV": 0.14}], "capture_of_a_carrier": {"charge_before": -1, "captures": "hole", "zero_phonon_line_eV": 1.5, "relaxation_energy_eV": 0.56, "mean_phonon_energy_meV": 30, "huang_rhys_factor": 18.7, "classical_barrier_to_nonradiative_capture_eV": 0.4, "emission_peak_if_radiative_eV": 0.95, "emission_width_at_300_K_eV": 0.42}}}, "DD-RSH-CAM": {"method": {"name": "DD-RSH-CAM supercell at one k-point, with the atoms relaxed from where r²SCAN+rVV10 left them after a search in PBEsol, and corrected for its size, with r²SCAN+rVV10's changes of energy in a larger supercell of 96 atoms", "program": "Our DFT code, after the semilocal runs in VASP 6.6.1, with our own scripts for the search, the relaxations and the size correction", "known_error": "As it's run here, against 16 measured levels of s and p elements on a site (13 in Si or Ge), this method was 0.10 eV off on average, or 10% of the gap (42% at worst), and mostly too high, where guessing mid-gap is 31% off. That passed our mark. It gave no value for 2 more. The tests of the method as it's run here weren't blind: the calculation, and our rules for which values count, were refined after results on those cases had been seen, though nothing was fitted to them."}, "values": {"host_band_gap_eV": 3.75, "stable_charges": null, "transition_levels": [{"charges": "+3/0", "above_valence_band_eV": null, "below_conduction_band_eV": null}, {"charges": "0/-1", "above_valence_band_eV": 2.09, "below_conduction_band_eV": 1.66}, {"charges": "-1/-2", "above_valence_band_eV": 3.34, "below_conduction_band_eV": 0.41}]}}}, "explaining_quantities": {"about": "These are for the first supercell, and the charges that came out stable, except those whose energy is only an estimate. Each functional relaxes from the last one's structure, and stops once it's predicted to gain under 8 meV more (16 in r²SCAN, after its first step), so distances may be a few hundredths of an Å off its own minimum, or still the last one's. One k-point can split bonds that should be equal, by as much as 6% for a soft centre in a narrow gap, and so a splitting of that size doesn't show a real distortion. A guest's move off its site may be false too. Orbitals are Kohn–Sham ones at the supercell's one k-point, which misses the band edges, and count from that functional's own valence-band top with no correction for the cell's charge, so they aren't transition levels. The nearest atoms needn't all be bonded.", "host_band_edges_on_r²SCAN+rVV10's_structure_with_the_mean_potentials_aligned": {"r²SCAN+rVV10": {"valence_band_top_eV": 0.0, "conduction_band_bottom_eV": 2.42}, "HSE06": {"valence_band_top_eV": -0.35, "conduction_band_bottom_eV": 2.6}}, "host_static_permittivity_in_r²SCAN_principal_values": [7.8, 8.1, 8.1], "r²SCAN+rVV10": {"moments_and_shares": "within VASP's atomic spheres", "nearest_atoms_of_the_replaced_atom_Å": {"Zn": [2.47, 2.47], "Mg": [2.55, 2.55]}, "by_charge": {"+3": {"is_settled": false, "nearest_atoms_Å": {"Se": [2.09, 2.14, 2.46], "Mg": [2.43, 2.43]}, "guest_off_its_site_Å": 2.38, "largest_move_of_a_host_atom_Å": 0.94, "the_cell's_moment_μB": 0, "highest_filled_orbital": {"eV": 0.24, "percent_on_the_guest": 24}, "lowest_empty_orbital": {"eV": 2.5, "percent_on_the_guest": 30}}, "0": {"is_settled": false, "no_atom_moved_in_this_functional": true, "nearest_atoms_Å": {"Zn": [2.06, 2.07], "Mg": [2.61, 2.61]}, "guest_off_its_site_Å": 0.4, "largest_move_of_a_host_atom_Å": 0.28, "the_cell's_moment_μB": 1, "moment_on_the_guest_μB": 0.26, "highest_filled_orbital": {"eV": 0.3, "percent_on_the_guest": 25}, "lowest_empty_orbital": {"eV": 1.32, "percent_on_the_guest": 48}}, "-1": {"is_settled": false, "no_atom_moved_in_this_functional": true, "nearest_atoms_Å": {"Zn": [2.05, 2.06], "Mg": [2.34, 2.35]}, "guest_off_its_site_Å": 0.16, "largest_move_of_a_host_atom_Å": 0.41, "the_cell's_moment_μB": 2, "moment_on_the_guest_μB": 0.55, "highest_filled_orbital": {"eV": 0.77, "percent_on_the_guest": 42}, "lowest_empty_orbital": {"eV": 2.2, "percent_on_the_guest": 32}}, "-2": {"is_settled": false, "no_atom_moved_in_this_functional": true, "nearest_atoms_Å": {"Zn": [2.01, 2.01], "Mg": [2.24, 2.24]}, "guest_off_its_site_Å": 0.06, "largest_move_of_a_host_atom_Å": 0.42, "the_cell's_moment_μB": 1, "moment_on_the_guest_μB": 0.29, "highest_filled_orbital": {"eV": 1.5, "percent_on_the_guest": 33}, "lowest_empty_orbital": {"eV": 3.09, "percent_on_the_guest": 37}}}}, "HSE06": {"moments_and_shares": "Hirshfeld's and Voronoi's, in our DFT code", "nearest_atoms_of_the_replaced_atom_Å": {"Zn": [2.47, 2.47], "Mg": [2.54, 2.54]}, "by_charge": {"+3": {"is_settled": false, "nearest_atoms_Å": {"Se": [2.08, 2.13, 2.46], "Mg": [2.42, 2.43]}, "guest_off_its_site_Å": 2.35, "largest_move_of_a_host_atom_Å": 0.94, "the_cell's_moment_μB": 0, "highest_filled_orbital": {"eV": 0.27, "percent_on_the_guest": 27}, "lowest_empty_orbital": {"eV": 3.12, "percent_on_the_guest": 23}}, "0": {"is_settled": false, "nearest_atoms_Å": {"Zn": [2.08, 2.09], "Mg": [2.64, 2.65]}, "guest_off_its_site_Å": 0.4, "largest_move_of_a_host_atom_Å": 0.26, "the_cell's_moment_μB": 1, "moment_on_the_guest_μB": 0.47, "highest_filled_orbital": {"eV": 0.37, "percent_on_the_guest": 32}, "lowest_empty_orbital": {"eV": 1.94, "percent_on_the_guest": 51}}, "-1": {"is_settled": false, "no_atom_moved_in_this_functional": true, "nearest_atoms_Å": {"Zn": [2.06, 2.06], "Mg": [2.34, 2.34]}, "guest_off_its_site_Å": 0.16, "largest_move_of_a_host_atom_Å": 0.41, "the_cell's_moment_μB": 2, "moment_on_the_guest_μB": 0.94, "highest_filled_orbital": {"eV": 0.79, "percent_on_the_guest": 44}, "lowest_empty_orbital": {"eV": 2.76, "percent_on_the_guest": 35}}, "-2": {"is_settled": false, "nearest_atoms_Å": {"Zn": [2.02, 2.02], "Mg": [2.23, 2.23]}, "guest_off_its_site_Å": 0.06, "largest_move_of_a_host_atom_Å": 0.42, "the_cell's_moment_μB": 1, "moment_on_the_guest_μB": 0.49, "highest_filled_orbital": {"eV": 1.56, "percent_on_the_guest": 36}, "lowest_empty_orbital": {"eV": 3.59, "percent_on_the_guest": 38}}}}, "DD-RSH-CAM": {"moments_and_shares": "Hirshfeld's and Voronoi's, in our DFT code", "nearest_atoms_of_the_replaced_atom_Å": {"Zn": [2.48, 2.48], "Mg": [2.54, 2.54]}, "by_charge": {"+3": {"is_settled": false, "nearest_atoms_Å": {"Se": [2.08, 2.12, 2.45], "Mg": [2.43, 2.44]}, "guest_off_its_site_Å": 2.35, "largest_move_of_a_host_atom_Å": 0.93, "the_cell's_moment_μB": 0, "highest_filled_orbital": {"eV": 0.35, "percent_on_the_guest": 28}, "lowest_empty_orbital": {"eV": 3.81, "percent_on_the_guest": 21}}, "0": {"is_settled": false, "nearest_atoms_Å": {"Zn": [2.27, 2.27], "Mg": [2.44, 2.44]}, "guest_off_its_site_Å": 0.07, "largest_move_of_a_host_atom_Å": 0.17, "the_cell's_moment_μB": 3, "moment_on_the_guest_μB": 1.48, "highest_filled_orbital": {"eV": 0.39, "percent_on_the_guest": 47}, "lowest_empty_orbital": {"eV": 2.83, "percent_on_the_guest": 38}}, "-1": {"is_settled": false, "nearest_atoms_Å": {"Zn": [2.08, 2.09], "Mg": [2.34, 2.34]}, "guest_off_its_site_Å": 0.15, "largest_move_of_a_host_atom_Å": 0.4, "the_cell's_moment_μB": 2, "moment_on_the_guest_μB": 0.97, "highest_filled_orbital": {"eV": 1.01, "percent_on_the_guest": 36}, "lowest_empty_orbital": {"eV": 3.57, "percent_on_the_guest": 35}}, "-2": {"is_settled": false, "nearest_atoms_Å": {"Zn": [2.04, 2.04], "Mg": [2.23, 2.23]}, "guest_off_its_site_Å": 0.06, "largest_move_of_a_host_atom_Å": 0.41, "the_cell's_moment_μB": 1, "moment_on_the_guest_μB": 0.5, "highest_filled_orbital": {"eV": 1.79, "percent_on_the_guest": 38}, "lowest_empty_orbital": {"eV": 4.35, "percent_on_the_guest": 37}}}}}, "structure": {"host": {"relaxed_in": "r²SCAN+rVV10", "relaxed_by": "our DFT code", "cell": {"a": 4.081, "c": 5.816}, "sites": [["Mg", "1a", 0, 0, 0], ["Zn", "1c", 0.5, 0.5, 0.5], ["Se", "2g", 0, 0.5, 0.2628]], "starting_structure": "an ordered model of a disordered alloy, made by putting other elements into a structure from the Materials Project or the Crystallography Open Database and relaxing it with the learned potential PET-OMat"}, "defect_in_r²SCAN+rVV10": {"supercell_vectors_Å": [[-4.081, -8.161, -5.816], [4.081, -8.161, 5.816], [-8.161, 4.081, 5.816]], "the_16_nearest_atoms_from_the_guest_by_charge_Å": {"+3, not settled": [["Se", 1.59, -0.05, 1.35], ["Se", 0.4, 1.65, -1.29], ["Mg", -1.63, -1.79, 0.18], ["Mg", -1.72, 1.72, 0.18], ["Se", 0.43, -2.02, -1.35], ["Zn", 0.42, -0.18, -3.0], ["Mg", 2.5, 2.04, 0.13], ["Mg", 2.44, -2.18, 0.19], ["Zn", 0.73, -0.07, 3.61], ["Se", -3.68, 1.94, -1.37], ["Se", -3.67, -2.1, -1.3], ["Se", -1.6, 3.76, 1.74], ["Se", -1.69, -0.12, -4.14], ["Se", -1.59, -3.89, 1.72], ["Zn", -3.72, -0.11, -2.72], ["Se", 2.53, -0.09, -4.13]], "0, not settled": [["Zn", 1.9, -0.01, 0.79], ["Zn", -1.93, 0.03, 0.73], ["Mg", -0.02, -1.81, -1.87], ["Mg", -0.03, 1.82, -1.88], ["Se", -2.05, -1.99, 2.29], ["Se", -2.07, 2.01, 2.32], ["Se", 2.04, 2.01, 2.36], ["Se", 2.06, -2.01, 2.36], ["Se", 0.01, -3.93, -0.39], ["Se", 0.0, 3.94, -0.39], ["Se", 4.09, 0.0, -0.39], ["Se", -4.14, 0.02, -0.39], ["Mg", -0.02, -2.03, 3.83], ["Mg", -0.03, 2.03, 3.85], ["Se", 2.01, 2.02, -3.4], ["Se", 2.01, -2.0, -3.41]], "-1, not settled": [["Zn", 1.86, -0.01, 0.87], ["Zn", -1.87, 0.01, 0.85], ["Mg", 0.0, -1.83, -1.46], ["Mg", 0.0, 1.83, -1.46], ["Se", -2.05, -1.99, 2.53], ["Se", -2.06, 1.98, 2.53], ["Se", 2.04, 1.98, 2.56], ["Se", 2.05, -1.99, 2.56], ["Se", 0.01, 4.06, -0.14], ["Se", 0.02, -4.06, -0.15], ["Se", 4.13, -0.01, -0.18], ["Se", -4.15, 0.01, -0.16], ["Se", 1.98, -2.02, -3.14], ["Se", -1.99, -2.03, -3.13], ["Se", 1.99, 2.03, -3.14], ["Se", -1.99, 2.03, -3.14]], "-2, not settled": [["Zn", -1.69, 0.02, 1.1], ["Zn", 1.68, 0.0, 1.11], ["Mg", -0.01, -1.67, -1.49], ["Mg", -0.01, 1.67, -1.49], ["Se", -2.05, -2.02, 2.7], ["Se", 2.06, 2.02, 2.71], ["Se", 0.01, 3.96, -0.11], ["Se", 0.02, -3.96, -0.11], ["Se", 2.08, -2.02, 2.71], ["Se", -2.08, 2.03, 2.71], ["Se", 4.06, 0.01, 0.0], ["Se", -4.07, 0.0, -0.01], ["Se", 2.0, -2.05, -3.1], ["Se", 2.02, 2.04, -3.1], ["Se", -2.03, -2.05, -3.11], ["Se", -2.02, 2.04, -3.12]]}}}, "notes": {"on all the methods": ["Charges from +3 to −3 were calculated, in a supercell of 48 atoms whose images lie 10.8 Å apart. There, at one mean-value k-point, away from Γ, VASP relaxed 119 defect structures with PBEsol, and then, with r²SCAN+rVV10, the best at each charge that the defect held. A relaxation stops, often at its first step in the second functional, once it is predicted to gain under 4 meV more in the first or 8 meV in the second (16 after its first step), and that gain is counted. One that runs out of steps may have up to 50 meV left. The size correction (after Kumagai and Oba) uses a static permittivity of 7.8 to 8.1 by axis. Of the structures in PBEsol, 56 began from random distortions, at charges of +3, +2, +1, 0, −1 and −2. Where PBEsol left other forms near the best there, the lowest few were relaxed in r²SCAN+rVV10 too. Last, ten in PBEsol began from the best structure of a nearby charge. That stage found no clearly lower state that is counted. Since the first supercell's size can decide between close structures, two more of them, at a charge of +3, were relaxed in r²SCAN+rVV10 in a larger one too. No clearly lower state came of that.", "At a charge of +3 it has moved so far that it is really an interstitial beside a vacancy.", "Only the nearest neighbours are listed, so longer bonds may be left out.", "Every value leaves out spin–orbit coupling, which in r²SCAN+rVV10 narrows the host's gap by 0.12 eV (5%).", "The host was relaxed with its symmetry kept. On a coarser k-mesh that both codes took, VASP's gap with the supercell's PAW files differs from our DFT code's in HSE06 by −0.015 eV (−0.5%), and in DD-RSH-CAM by −0.023 eV (−0.6%).", "DD-RSH-CAM's share of exact exchange comes from the electronic permittivity in r²SCAN, and wasn't made self-consistent. Fitted to the screening in the random-phase approximation on r²SCAN's bands, its inverse range is 1.19 Å⁻¹.", "The search can still miss a lower structure. In 91 settled defects of a random sample, twelve further random starting structures at each charge that they held lowered the least energy at some Fermi level by over 0.1 eV in 11, in r²SCAN's first supercell. The median of those falls was 0.4 eV (17% of the gap), and the largest 1.9 eV. Counting unstable charges too, 27 of 424 states fell by over 0.1 eV. This record's values include no such further random structures.", "To scale any error here, 0.1 eV is 3.4% of this crystal's gap in HSE06. The tests and other runs of ours that the methods' notes cite mostly used earlier builds of the programs."], "on r²SCAN+rVV10": ["Aligned by the mean electrostatic potential, HSE06's valence-band top lies 0.35 eV below r²SCAN+rVV10's, and its conduction-band bottom 0.17 eV above r²SCAN+rVV10's, whose gap is 2.42 eV with the supercell's settings. Unless it is said below, a deep level stays put while those edges move, so its depth changes by that edge's shift.", "With r²SCAN+rVV10, VASP also relaxed the states that are stable or nearly so in a larger supercell, of 96 atoms whose images lie 14.2 Å apart, and corrected them likewise. That changed their energies by +0.24 eV at +3, +0.24 eV at +2, +0.19 eV at +1, −0.02 eV at 0, −0.04 eV at −1 and +0.01 eV at −2. The results include those changes, while the structures and the relaxation that follows a capture are the first cell's. Any other charge takes the change of the nearest one that was repeated. Counting from the valence-band top, the first cell alone gave (+3/0) at 1.03 eV; (0/−1) at 1.49 eV; (−1/−2) at 2.71 eV. Not all of that is settled.", "At a charge of −2, with one unpaired electron and 61% of the atoms' spin on one B, it has 2 Zn at 2.01 Å and 2 Mg at 2.24 Å, where Se had 2 Zn at 2.46 Å and 2 Mg at 2.55 Å. At a charge of −1, with two unpaired electrons and 56% of the atoms' spin on one B, it has 2 Zn at 2.06 Å and 2 Mg at 2.34 Å, where Se had 2 Zn at 2.46 Å and 2 Mg at 2.55 Å. At a charge of 0, with one unpaired electron and 54% of the atoms' spin on one B, it has 2 Zn at 2.06 Å and 2 Mg at 2.61 Å, where Se had 2 Zn at 2.46 Å and 2 Mg at 2.55 Å, and lies 0.4 Å off the site.", "At a charge of +1 it or the atoms near it can rearrange, but the best such structure that was found misses being stable by 0.37 eV where it comes nearest: it has 1 Se at 2.04 Å, 2 Zn at 2.08 Å and 1 Mg at 2.67 Å, where Se had 2 Zn at 2.46 Å and 2 Mg at 2.55 Å (of which 1 Mg is now 4.20 Å away), and lies 1.3 Å off the site, and one Se atom has moved 1.0 Å towards the defect's site.", "These energies put the crystal 29 meV per atom above its competing phases of other formulas, which is within the functional's error, so it is taken as level with them, which narrows the chemical potentials' range or fixes them.", "At a charge of −1 the defect can capture a hole from the valence-band top, which frees 1.47 eV. The atoms then move, by 3.3 amu^½ Å in mass-weighted distance, and give 0.48 eV to phonons, so the emission peaks at 0.99 eV. Of that relaxation, 0.12 eV is the correction for the cell's size, mostly for the ions' polarisation beyond it. The motion and its forces are only those within the cell. By the forces that set off that motion, the phonons' mean energy is 34 meV, and so the Huang–Rhys factor is 14. That makes the band 0.30 eV wide at half its height in the cold, and 0.40 eV at 300 K. The two states' parabolas cross 0.50 eV up, which is the classical barrier to capture without light. Any error in HSE06's gap passes into these energies. Stiff modes rule the phonons' mean energy, so the Huang–Rhys factor is a lower bound. In our tests of an earlier version of this method in GaN, emission peaks were 0.15 to 0.9 eV too low, or 4 to 26% of its gap.", "The spin isn't settled, since in the first supercell, with three unpaired electrons the charge of 0 lies only about 0.07 eV higher than with one. That near the conduction-band bottom, and at so high a charge, (−1/−2) may not lie in the gap at all, given the error of the correction for the cell's size. The search stops at a charge of +3, though the defect may have more electrons to lose. So a level may be missing, and the formation energy too high where the Fermi level is low. Runs beyond it were made, but some didn't settle or moved atoms too far out for this cell.", "The closed shell at a charge of +1 came out unstable beside a stable open one, from whose structure it may not have been started. So a lower form or spin of it may have been missed, and its energy and levels aren't settled. That charge may be the lowest in mid-gap, so the energy there isn't settled.", "These numbers aren't settled, and are only for information. The charges that came out stable are +3, 0, −1 and −2. With the Fermi level at the valence-band top, the formation energy came out at 4.01 eV at a charge of +1. Counted from the valence-band top, the runs put the level (+3/0) at 0.94 eV. In mid-gap the formation energy came out at 4.58 eV.", "With the Fermi level at the valence-band top, the formation energy is 12.86 eV at a charge of −3. By these runs that charge is never stable, and in a larger cell the defect may not keep it.", "HSE06 often makes so wide a gap too narrow, by a few tenths of an eV or, in the widest, by over 2 eV, so levels may lie further from one edge or both than is given, and one just inside the true gap may be missed. The edges' error also passes into the formation energies of charged states, and of those with a shallow or localised carrier.", "The chemical potentials rest on energies at 0 K in r²SCAN+rVV10, by our DFT code, of the elements, the host and any competing phases, each relaxed within its symmetry and searched for lower magnetic states in small cells. Those phases were picked from lists of known and predicted crystals by earlier calculations and learned potentials' estimates, so one may have been missed. Unmeasured cells that seem to be only the host with a little of the guest weren't counted."], "on HSE06": ["Our DFT code then relaxed the perfect cell and ten of the defect's structures in HSE06, on the same lattice but without dispersion forces. The perfect cell's atoms moved by up to 0.01 Å, which gained 0.00 eV, and the defect's structures were given the same moves beforehand. The valence-band top and the gap of 2.94 eV are HSE06's by our DFT code for the crystal's own cell, whose atoms were relaxed likewise, but on a k-mesh and with its symmetry kept. That hardly changed the gap.", "The study in r²SCAN has these doubts. The closed shell at a charge of +1 came out unstable beside a stable open one, from whose structure it may not have been started. So a lower form or spin of it may have been missed, and its energy and levels aren't settled. That charge may be the lowest in mid-gap, so the energy there isn't settled. The hybrid started only from its structures and what those became in the other hybrid, so a level beside a charge of +1 isn't settled here either.", "At each structure's end our DFT code searched for a lower electronic state, with the net spin free. The atoms were held in that search, so it can miss a state that is lower only once they have moved. For the states that count it found none more than 0.03 eV lower.", "At a charge of 0 the defect was also relaxed from the structure and spin that it has in DD-RSH-CAM, which gave no clearly lower state that it holds tightly.", "With r²SCAN+rVV10, VASP also relaxed the states that are stable or nearly so in a larger supercell, of 96 atoms whose images lie 14.2 Å apart, and corrected them likewise. That changed their energies by +0.24 eV at +3, +0.24 eV at +2, +0.19 eV at +1, −0.02 eV at 0, −0.04 eV at −1 and +0.01 eV at −2. HSE06 wasn't run in that cell, and its energies at those charges are given the same changes. Any other charge takes the change of the nearest one that was repeated.", "As the Fermi level rises through the gap, the defect's charge seems to go from +3 to 0, then −1, then −2. (+3/0) isn't settled, and came out 1.13 eV above the valence-band top and 1.81 eV below the conduction-band bottom. It takes more than one electron at once (negative U), and there the charge +2 lies 0.12 eV higher and +1 lies 0.30 eV higher. (0/−1) lies 1.50 eV above the valence-band top and 1.44 eV below the conduction-band bottom. (−1/−2) lies 2.80 eV above the valence-band top and 0.14 eV below the conduction-band bottom.", "Counting from the valence-band top, the study from r²SCAN+rVV10's energies, in the same gap, has (+3/0) at 0.94 eV; (0/−1) at 1.47 eV; (−1/−2) at 2.77 eV. Not all of that study's levels are settled.", "At a charge of −2, with one unpaired electron and 49% of the atoms' spin on one B, it has 2 Zn at 2.02 Å and 2 Mg at 2.23 Å, where Se had 2 Zn at 2.47 Å and 2 Mg at 2.55 Å. At a charge of −1, with two unpaired electrons and 47% of the atoms' spin on one B, it has 2 Zn at 2.06 Å and 2 Mg at 2.34 Å, where Se had 2 Zn at 2.47 Å and 2 Mg at 2.55 Å. At a charge of 0, with one unpaired electron and 46% of the atoms' spin on one B, it has 2 Zn at 2.08 Å and 2 Mg at 2.64 Å, where Se had 2 Zn at 2.47 Å and 2 Mg at 2.55 Å, and lies 0.4 Å off the site. At a charge of +3, it has 3 Se at 2.08 to 2.46 Å and 2 Mg at 2.43 Å, where Se had 2 Zn at 2.47 Å and 2 Mg at 2.55 Å (of which 2 Zn are now 3.65 to 5.44 Å away), and lies 2.4 Å off the site, and one Se atom has moved 0.9 Å towards the defect's site.", "The defect's own relaxation in HSE06 gained 0.01 eV at +3, 0.01 eV at +2, 0.01 eV at +1, 0.02 eV at 0, 0.00 eV at −1, 0.00 eV at −2 and 0.00 eV at −3.", "At a charge of −1 the defect can capture a hole from the valence-band top, which frees 1.50 eV. The atoms then move, by 3.5 amu^½ Å in mass-weighted distance, and give 0.56 eV to phonons, so the emission peaks at 0.95 eV. Of that relaxation, 0.12 eV is the correction for the cell's size, mostly for the ions' polarisation beyond it. The motion and its forces are only those within the cell. By the forces that set off that motion, the phonons' mean energy is 30 meV, and so the Huang–Rhys factor is 19. That makes the band 0.30 eV wide at half its height in the cold, and 0.42 eV at 300 K. The two states' parabolas cross 0.40 eV up, which is the classical barrier to capture without light. Any error in HSE06's gap passes into these energies. Stiff modes rule the phonons' mean energy, so the Huang–Rhys factor is a lower bound. This hybrid's light, as it's calculated here, wasn't checked against measurement.", "That near the conduction-band bottom, and at so high a charge, (−1/−2) may not lie in the gap at all, given the error of the correction for the cell's size. The search stops at a charge of +3, though the defect may have more electrons to lose. So a level may be missing where the Fermi level is low. Runs beyond it were made, but some didn't settle or moved atoms too far out for this cell.", "HSE06 often makes so wide a gap too narrow, by a few tenths of an eV or, in the widest, by over 2 eV, so levels may lie further from one edge or both than is given, and one just inside the true gap may be missed."], "on DD-RSH-CAM": ["Our DFT code then relaxed the perfect cell and nine of the defect's structures in DD-RSH-CAM, on the same lattice but without dispersion forces. The perfect cell's atoms moved by up to 0.02 Å, which gained 0.04 eV, and the defect's structures were given the same moves beforehand. The valence-band top and the gap of 3.75 eV are DD-RSH-CAM's by our DFT code for the crystal's own cell, whose atoms were relaxed likewise, but on a k-mesh and with its symmetry kept. That widened the gap by 0.01 eV. DD-RSH-CAM's share of exact exchange falls from 100% at short range to 19% at long range, which is the inverse of the crystal's electronic permittivity, and is half way between at 0.4 Å.", "The study in r²SCAN has these doubts. The closed shell at a charge of +1 came out unstable beside a stable open one, from whose structure it may not have been started. So a lower form or spin of it may have been missed, and its energy and levels aren't settled. That charge may be the lowest in mid-gap, so the energy there isn't settled. The hybrid started only from its structures, so a level beside a charge of +1 isn't settled here either.", "At each structure's end our DFT code searched for a lower electronic state, with the net spin free. The atoms were held in that search, so it can miss a state that is lower only once they have moved. For the states that count it found none more than 0.03 eV lower.", "With r²SCAN+rVV10, VASP also relaxed the states that are stable or nearly so in a larger supercell, of 96 atoms whose images lie 14.2 Å apart, and corrected them likewise. That changed their energies by +0.24 eV at +3, +0.24 eV at +2, +0.19 eV at +1, −0.02 eV at 0, −0.04 eV at −1 and +0.01 eV at −2. DD-RSH-CAM wasn't run in that cell, and its energies at those charges are given the same changes. Any other charge takes the change of the nearest one that was repeated.", "As the Fermi level rises through the gap, the defect's charge seems to go from +3 to 0, then −1, then −2. (+3/0) isn't settled, and came out 1.52 eV above the valence-band top and 2.24 eV below the conduction-band bottom.", "Counting from the valence-band top, the study from r²SCAN+rVV10's energies, in HSE06's gap of 2.9 eV, has (+3/0) at 0.94 eV; (0/−1) at 1.47 eV; (−1/−2) at 2.77 eV. That puts (+3/0) 2.00 eV, (0/−1) 1.47 eV and (−1/−2) 0.18 eV below HSE06's conduction-band bottom. Not all of that study's levels are settled.", "At a charge of −2, with one unpaired electron and 50% of the atoms' spin on one B, it has 2 Zn at 2.04 Å and 2 Mg at 2.23 Å, where Se had 2 Zn at 2.47 Å and 2 Mg at 2.54 Å. At a charge of −1, with two unpaired electrons and 48% of the atoms' spin on one B, it has 2 Zn at 2.08 Å and 2 Mg at 2.34 Å, where Se had 2 Zn at 2.47 Å and 2 Mg at 2.54 Å. At a charge of 0, with three unpaired electrons and 49% of the atoms' spin on one B, it has 2 Zn at 2.27 Å and 2 Mg at 2.44 Å, where Se had 2 Zn at 2.47 Å and 2 Mg at 2.54 Å. At a charge of +3, it has 3 Se at 2.08 to 2.45 Å and 2 Mg at 2.43 Å, where Se had 2 Zn at 2.47 Å and 2 Mg at 2.54 Å (of which 2 Zn are now 3.65 to 5.43 Å away), and lies 2.3 Å off the site, and one Se atom has moved 0.9 Å towards the defect's site.", "At a charge of +1 it can rearrange, but the best such structure that was found misses being stable by 0.46 eV where it comes nearest: it has 1 Se at 2.03 Å and 2 Zn at 2.13 Å, where Se had 2 Zn at 2.47 Å and 2 Mg at 2.54 Å (of which 2 Mg are now 2.74 to 4.23 Å away), and lies 1.3 Å off the site, and one Se atom has moved 1.0 Å towards the defect's site.", "The defect's own relaxation in DD-RSH-CAM gained 0.01 eV at +3, 0.01 eV at +2, 0.04 eV at +1, 0.06 eV at 0, 0.02 eV at −1, 0.01 eV at −2 and 0.01 eV at −3.", "Of that relaxation, 0.12 eV is the correction for the cell's size, mostly for the ions' polarisation beyond it. The motion and its forces are only those within the cell. By the forces that set off that motion, the phonons' mean energy is 28 meV, and so the Huang–Rhys factor is 24. That makes the band 0.32 eV wide at half its height in the cold, and 0.46 eV at 300 K. The two states' parabolas cross 0.77 eV up, which is the classical barrier to capture without light. Any error in DD-RSH-CAM's gap passes into these energies. Stiff modes rule the phonons' mean energy, so the Huang–Rhys factor is a lower bound. This hybrid's light, as it's calculated here, wasn't checked against measurement.", "The search stops at a charge of +3, though the defect may have more electrons to lose. So a level may be missing where the Fermi level is low. Runs beyond it were made, but some didn't settle or moved atoms too far out for this cell."]}, "run_times": ["HSE06 single point, with a search for lower states, in our DFT code, 2 runs (48 atoms): 341 to 482 s each on 8 vCPUs (AMD EPYC, Intel Xeon).", "HSE06 relaxation, with a search for lower states, in our DFT code, 11 runs (48 atoms): 96 to 788 s each on 8 vCPUs (AMD EPYC, Intel Xeon).", "HSE06 band edges of the host in our DFT code (4 atoms): 5 s on 16 vCPUs (AMD EPYC).", "HSE06 relaxation of the host's own cell in our DFT code (4 atoms): 27 s on 8 vCPUs (Intel Xeon).", "HSE06 band edges of the host in our DFT code (4 atoms): 19 s on 8 vCPUs (Intel Xeon).", "DD-RSH-CAM single point, with a search for lower states, in our DFT code, 2 runs (48 atoms): 307 to 402 s each on 8 vCPUs (Intel Xeon).", "DD-RSH-CAM relaxation, with a search for lower states, in our DFT code, 10 runs (48 atoms): 163 to 1,905 s each on 8 vCPUs (AMD EPYC, Intel Xeon).", "DD-RSH-CAM band edges of the host in our DFT code (4 atoms): 6 s on 16 vCPUs (AMD EPYC).", "DD-RSH-CAM relaxation of the host's own cell in our DFT code (4 atoms): 16 s on 8 vCPUs (Intel Xeon).", "DD-RSH-CAM band edges of the host in our DFT code (4 atoms): 14 s on 8 vCPUs (Intel Xeon).", "HSE06 single point of a reference in our DFT code, 2 runs (3 to 12 atoms): 17 to 18 s each on 8 vCPUs (AMD EPYC).", "r²SCAN+rVV10 single point, with a search for lower states, in our DFT code, 5 runs (48 atoms): 77 to 316 s each on 8 vCPUs (AMD EPYC, Intel Xeon).", "r²SCAN+rVV10 single point of a reference in our DFT code, 2 runs (3 to 12 atoms): 3 s each on 8 vCPUs (AMD EPYC).", "G₀W₀ of the host in our DFT code (4 atoms): 22 s on 16 vCPUs (Intel Xeon).", "G₀W₀ of a doped supercell in our DFT code, 2 runs (48 atoms): 60 to 62 s each on 16 vCPUs (AMD EPYC)."]}